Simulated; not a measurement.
{"formula": "CsCrP2Se4S3", "space_group": "C2", "property": "orbital make-up of the electronic states", "method": {"name": "r²SCAN+rVV10, with Löwdin's projections of the states", "program": "our DFT code", "known_error": "In our tests on 61 crystals, our DFT code and VASP agreed within 0.05 eV on a centre and 1 point on a share nine times in ten, but another choice of orbitals often changes a share by 10 to 60% of itself, and typically moves a centre by 0.1 eV, or by 0.3 for an early metal's d and 0.7 for a metal's p."}, "notes": ["Our DFT code projects the states on free atoms' orbitals, made orthogonal by Löwdin's method, and our own script averages over energy, so counts and shares are approximate.", "A shell's centre is the mean energy of the middle 80% of its filled states, over all its element's atoms, and its marks are the means around their 10% and 90% points. Its count includes its share of the bonds, so a formally empty shell has one too.", "Energies are from the valence-band top, and states are counted down to −17 eV. A shell may have gaps between its marks, so its centre is a mean and needn't be a level. Weight in a distant band can pull a mark far out, and the centre too.", "The shares of the highest filled and the lowest empty state are means over any states that are degenerate with them. Those within 0.3 eV can differ, since a flatter band nearby can outweigh that state.", "The rest of the states lies in shells that aren't named, such as most elements' outer s, or in no orbital, as between the atoms. Most metals' empty p shells aren't projected on, so their neighbours' counts and shares take in part of that weight.", "The empty d shell of Cs isn't projected on, so the other atoms' shares take in part of that weight.", "These states are calculated without spin–orbit coupling, which would split Cs 5p and Se 4p.", "The remaining notes are on the crystal's structure and ground state.", "Without a U, the gap in r²SCAN+rVV10 of a compound with moments on an open d shell can be several times too narrow.", "r²SCAN+rVV10 can choose the wrong magnetic order, or give one to a crystal that really has none."], "structure": {"cell": {"a": 8.895, "b": 9.803, "c": 6.797, "beta": 99.5}, "sites": [["Cs", "2a", 0, 0, 0], ["Cr", "2b", 0, 0.5731, 0.5], ["P", "4c", 0.1963, 0.2328, 0.5746], ["Se", "4c", 0.1529, 0.6028, 0.2187], ["Se", "4c", 0.1859, 0.7492, 0.6819], ["S", "2b", 0, 0.1036, 0.5], ["S", "4c", 0.1431, 0.4032, 0.7144]], "relaxed_in": "r²SCAN+rVV10", "starting_structure": "a calculated one from the Open Quantum Materials Database"}, "values": {"filled_shells": {"Cs 5p": {"electrons_per_atom": 6.0, "centre_eV": -7.69, "lower_mark_eV": -7.9, "upper_mark_eV": -7.4}, "Cr 3d": {"electrons_per_atom": 4.7, "centre_eV": -1.76, "lower_mark_eV": -4.3, "upper_mark_eV": -0.4}, "P 3p": {"electrons_per_atom": 2.9, "centre_eV": null, "lower_mark_eV": null, "upper_mark_eV": -3.5}, "Se 4p": {"electrons_per_atom": 4.5, "centre_eV": -2.16, "lower_mark_eV": -5.6, "upper_mark_eV": -0.4}, "S 3p": {"electrons_per_atom": 4.5, "centre_eV": -2.95, "lower_mark_eV": -6.9, "upper_mark_eV": -0.8}}, "shares_within_0.3_eV_of_the_valence_band_top_percent": {"Se 4p": 60, "Cr 3d": 20, "S 3p": 16, "P 3p": 1, "the rest": 3}, "shares_within_0.3_eV_of_the_conduction_band_bottom_percent": {"Cr 3d": 43, "Se 4p": 28, "S 3p": 10, "P 3p": 5, "the rest": 14}, "shares_of_the_highest_filled_state_percent": {"Se 4p": 61, "S 3p": 18, "Cr 3d": 17, "the rest": 3}, "shares_of_the_lowest_empty_state_percent": {"Cr 3d": 46, "Se 4p": 27, "S 3p": 9, "P 3p": 6, "the rest": 12}}, "ground_state": {"method": "r²SCAN+rVV10", "program": "our DFT code", "energy_above_hull_meV_per_atom": 0, "magnetic_order": "antiferromagnetic"}, "notes_on_the_results": {"notes": ["Part of P 3p lies far down, among the s bands, which pull its lower mark down to −13.3 eV, and can pull its centre too, which comes out at −7.22 eV, so neither is given as a value.", "The highest energy at which Cs 5p holds most of the states is −7.48 eV, and the next band begins 1.40 eV above that."]}, "run_times": {"this_property": ["Our DFT code, r²SCAN+rVV10 single point with density of states (22 atoms, 4×4×4 k-mesh, 7×7×7 k-mesh for the density of states, spin-polarised): 8.7 min on 16 vCPUs (Intel Xeon)."]}}